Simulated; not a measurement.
{"formula": "Tl3Sc2CrTe6", "space_group": "C2/m", "property": "electric field gradients and quadrupole couplings", "method": {"name": "r²SCAN+rVV10", "program": "dft", "known_error": "In our tests on 74 crystals, none a known magnet or with a U, 83 quadrupole couplings lay typically 10% from the measured ones, but small ones can be far off, and in four salts with nearly degenerate d orbitals Fe's Mössbauer splittings were mostly 1.6 to 3 times too large."}, "notes": ["The gradients are for atoms at rest. Vzz is the tensor's principal value of largest size. A coupling is the size of eQVzz/h, for the isotope's tabulated quadrupole moment Q (Stone, IAEA, INDC(NDS)-0833, 2021). A site's number counts its element's sites in the structure's order.", "Spin–orbit coupling is left out, which can move the gradients at and beside Tl and Te. In our tests it moved some heavy elements' by next to nothing, and Bi's in Bi₂Se₃ by over half.", "We haven't compared a gradient at Tl1 and Tl2 with measurement, so the known error doesn't cover it.", "The gradients are those of the magnetic state, whose order, uneven filling of the orbitals or slight distortion can give a site a gradient or an asymmetry that the structure's symmetry forbids. Where it makes a site's atoms differ, the largest is given. An NQR line leaves out the hyperfine field of that order, which would split it.", "The remaining notes are on the crystal's structure and ground state.", "r²SCAN+rVV10 can give a metal moments that are too large, or that the real one lacks, and can choose the wrong order."], "values": {"sites": {"Tl1": {"Vzz_1e21_V_per_m2": -7.19, "asymmetry": 0.11}, "Tl2": {"Vzz_1e21_V_per_m2": -6.21, "asymmetry": 0.11}, "Sc": {"Vzz_1e21_V_per_m2": -0.17, "asymmetry": 0.02, "Vzz_axis": "towards a neighbouring Te", "isotope": "45Sc", "quadrupole_coupling_size_MHz": 0.911, "highest_NQR_line_MHz": 0.195}, "Cr": {"Vzz_1e21_V_per_m2": -0.47, "asymmetry": 0.61, "isotope": "53Cr", "quadrupole_coupling_size_MHz": 1.7, "highest_NQR_line_MHz": 0.904}, "Te1": {"Vzz_1e21_V_per_m2": 12.4, "asymmetry": 0.4}, "Te2": {"Vzz_1e21_V_per_m2": 11.9, "asymmetry": 0.34}}}, "structure": {"cell": {"a": 7.241, "b": 12.54, "c": 8.333, "beta": 106.86}, "sites": [["Tl", "2a", 0, 0, 0], ["Tl", "4g", 0, 0.326, 0], ["Sc", "4h", 0, 0.1656, 0.5], ["Cr", "2d", 0, 0.5, 0.5], ["Te", "4i", 0.2476, 0, 0.7046], ["Te", "8j", 0.2253, 0.3399, 0.6973]], "relaxed_in": "r²SCAN+rVV10", "starting_structure": "a calculated one from the Alexandria database"}, "ground_state": {"method": "r²SCAN+rVV10", "program": "dft", "energy_above_hull_meV_per_atom": 23, "magnetic_order": "ferromagnetic"}, "notes_on_the_results": {"notes": ["At Tl1, Tl2, Cr, Te1 and Te2, a coarser mesh of k-points may change the gradient by up to a quarter, or by 0.04 × 10²¹ V/m² where it is small.", "The remaining notes are on the crystal's structure and ground state.", "Spin–orbit coupling takes the ground state's density of states at the Fermi level from 0.11 to 0.13 per eV per atom."]}, "run_times": {"this_property": ["r²SCAN+rVV10 single point with electric field gradients, 2 runs (12 atoms, spin-polarised): 60 s (240 k-points) and 3.1 min (567 k-points) on 16 vCPUs (Intel Xeon)."]}}